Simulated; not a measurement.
{"formula": "ScCo2In", "space_group": "Pmma", "property": "electric field gradients and quadrupole couplings", "method": {"name": "r²SCAN", "program": "dft", "known_error": "In our tests on 74 crystals, none a known magnet or with a U, 83 quadrupole couplings lay typically 10% from the measured ones, but small ones can be far off, and in four salts with nearly degenerate d orbitals Fe's Mössbauer splittings were mostly 1.6 to 3 times too large."}, "notes": ["The gradients are for atoms at rest. Vzz is the tensor's principal value of largest size. A coupling is the size of eQVzz/h, for the isotope's tabulated quadrupole moment Q (Stone, IAEA, INDC(NDS)-0833, 2021). A site's number counts its element's sites in the structure's order.", "Spin–orbit coupling is left out, which can move the gradients at and beside In. In our tests it moved some heavy elements' by next to nothing, and Bi's in Bi₂Se₃ by over half.", "The gradients are those of the magnetic state, whose order, uneven filling of the orbitals or slight distortion can give a site a gradient or an asymmetry that the structure's symmetry forbids. Where it makes a site's atoms differ, the largest is given. An NQR line leaves out the hyperfine field of that order, which would split it.", "The remaining notes are on the crystal's structure and ground state.", "r²SCAN puts the magnetic metals Cr, Fe and Co too low in energy beside many of their compounds, so one that has been made can seem unstable, most of all where that element is among its competing phases.", "r²SCAN can give a metal moments that are too large, or that the real one lacks, and can choose the wrong order."], "caution": "Some of these results are doubtful; see the notes after them.", "values": {"sites": {"Sc": {"Vzz_1e21_V_per_m2": 2.69, "asymmetry": 0.49, "isotope": "45Sc", "quadrupole_coupling_size_MHz": 14.3, "highest_NQR_line_MHz": 2.99}, "Co1": {"Vzz_1e21_V_per_m2": 5.96, "asymmetry": 0.34, "isotope": "59Co", "quadrupole_coupling_size_MHz": 60.5, "highest_NQR_line_MHz": 12.8}, "Co2": {"Vzz_1e21_V_per_m2": 1.92, "asymmetry": 0.62, "isotope": "59Co", "quadrupole_coupling_size_MHz": 19.5, "highest_NQR_line_MHz": 4.02}, "In": {"Vzz_1e21_V_per_m2": 5.03, "asymmetry": 0.93, "Vzz_axis": "along a", "isotope": "115In", "quadrupole_coupling_size_MHz": 93.9, "highest_NQR_line_MHz": 14.5}}}, "structure": {"cell": {"a": 4.816, "b": 3.943, "c": 6.977}, "sites": [["Sc", "2e", 0.25, 0, 0.2822], ["Co", "2b", 0, 0.5, 0], ["Co", "2e", 0.25, 0, 0.9117], ["In", "2f", 0.25, 0.5, 0.6364]], "relaxed_in": "r²SCAN", "starting_structure": "a calculated one from the Alexandria database"}, "ground_state": {"method": "r²SCAN", "program": "dft", "energy_above_hull_meV_per_atom": 4, "magnetic_order": "antiferromagnetic", "kind_of_order_is_decided_in_this_method": false}, "notes_on_the_results": {"notes": ["By Löwdin's projections, In's p orbital along the axis of Vzz holds 0.83 electrons, and the two across it 0.93 each on average. These counts move charge from anions to cations, so they compare only between sites with like neighbours, and to about 0.03 electron. In our tests an imbalance of under 0.2 electron followed the gradient poorly.", "At Sc, Co1 and Co2, a coarser mesh of k-points may change the gradient by up to a quarter, or by 0.04 × 10²¹ V/m² where it is small.", "Where the asymmetry is near 1, Vzz's sign and axis say little.", "The remaining notes are on the crystal's structure and ground state.", "The magnetic order is undecided, since the lowest states are too close to rank with confidence."]}, "run_times": {"this_property": ["r²SCAN single point with electric field gradients, 2 runs (16 atoms, spin-polarised): 28 s (330 k-points) and 56 s (672 k-points) on 16 vCPUs (AMD EPYC).", "r²SCAN single point (16 atoms, 330 k-points, spin-polarised): 45 s on 16 vCPUs (AMD EPYC).", "Together these used 34 vCPU-minutes."]}}